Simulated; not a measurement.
{"formula": "GeS2", "space_group": "Fdd2", "property": "lattice thermal conductivity", "of": {"temperature_K": 600}, "method": {"name": "the phonons' Boltzmann equation with three-phonon, four-phonon and isotope scattering, and wave-like tunnelling between branches, on forces from r²SCAN+rVV10", "program": "The DFT code, phono3py 4.13 and FourPhonon 1.3, with our own scripts for the force constants", "known_error": "In our test of r²SCAN near 300 K on 7 crystals with such strongly damped phonons, it was typically a factor of 1.4 from the measured value, and mostly too low."}, "notes": ["The conductivity is a mean over directions, for the perfect lattice as it is at 0 K, whether or not that survives to this temperature.", "The force constants were fitted to the forces in 78 randomly displaced supercells, with Born charges found by perturbation theory with r²SCAN.", "The strongest bonds set the cubic forces' share, which says little of a loosely held atom.", "The carriers' medians are weighted by the heat that each mode carries, and that of the free path needn't be the product of the other two. These medians follow whichever modes still carry the heat, so more scattering can raise them.", "The carriers' speed along a direction is only its part that way, and the figures that name no direction are of the mean.", "Branches are counted from the lowest at each wavevector.", "The phonons' mesh has 420 wavevectors, and a listed mode's share of the heat is that of all its equivalent wavevectors together. The modes nearest Γ also stand for the longer waves that the mesh misses, so their shares, and those of the lowest frequencies, depend on the mesh. The four-phonon rates are sampled at random, so the lifetime and share of a mode that is scattered mostly that way can be far off.", "Tunnelling between branches is in the conductivity, and is left out of the shares of the heat and of the medians.", "An element's sites are numbered in the order in which the structure lists them.", "Wavevectors q are in the reciprocal axes of the conventional cell.", "The remaining notes are on the crystal's structure and ground state.", "The gap in r²SCAN+rVV10 is typically 20 to 30% too narrow, by our tests."], "caution": "Some of these results are doubtful; see the notes after them.", "values": {"conductivity_W_per_m_K": 0.6, "conductivity_by_axis_W_per_m_K": {"a": 0.77, "b": 0.66, "c": 0.36}, "isotopically_pure_conductivity_W_per_m_K": 0.6, "conductivity_in_100_nm_grains_W_per_m_K": 0.55, "conductivity_by_axis_within_one_100_nm_grain_W_per_m_K": {"a": 0.7, "b": 0.62, "c": 0.33}, "frequency_below_which_heat_is_carried_in_100_nm_grains_cm-1": {"50%": 36, "90%": 203}, "percent_of_heat_by_the_lowest_three_branches_in_100_nm_grains": 55, "lattice_thermal_diffusivity_mm2_per_s": 0.38, "isochoric_heat_capacity_MJ_per_m3_K": 1.58, "heat_carriers": {"median_free_path_nm": 4.7, "median_speed_km_per_s": 1.6, "median_lifetime_ps": 2.7, "percent_of_heat_capacity_that_carries_half_the_heat": 0.84}, "heat_carriers_along_the_best_direction": {"median_speed_km_per_s": 1.4, "median_lifetime_ps": 2.7, "percent_of_heat_capacity_that_carries_half_the_heat": 0.52}, "heat_carriers_along_the_worst_direction": {"median_speed_km_per_s": 1.3, "median_lifetime_ps": 5.0, "percent_of_heat_capacity_that_carries_half_the_heat": 0.18}, "frequency_below_which_heat_is_carried_cm-1": {"50%": 31, "90%": 201}, "percent_of_heat_by_frequency_cm-1": {"0 to 25": 39, "25 to 50": 23, "50 to 75": 7, "75 to 100": 7, "100 to 125": 3, "125 to 150": 3, "150 to 175": 4, "175 to 200": 4, "200 to 225": 6, "over 225": 4}, "percent_of_heat_by_branch": {"1": 22, "2": 24, "3": 14, "4": 2, "5": 1, "6": 1, "7 to 54": 35}, "modes_that_carry_the_most_heat": [{"branch": 2, "at": "q = (1/5, 0, 0)", "equivalent_wavevectors": 2, "frequency_cm-1": 14, "speed_km_per_s": 2.5, "lifetime_ps": 32, "percent_of_heat": 4.2}, {"branch": 3, "at": "q = (0, 1/3, 0)", "equivalent_wavevectors": 2, "frequency_cm-1": 24, "speed_km_per_s": 4.7, "lifetime_ps": 9.1, "percent_of_heat": 3.5}, {"branch": 2, "at": "q = (1/5, 0, 1/7)", "equivalent_wavevectors": 4, "frequency_cm-1": 17, "speed_km_per_s": 2.1, "lifetime_ps": 16, "percent_of_heat": 3.0}, {"branch": 3, "at": "q = (0, 1/3, 1/7)", "equivalent_wavevectors": 4, "frequency_cm-1": 26, "speed_km_per_s": 3.6, "lifetime_ps": 5.2, "percent_of_heat": 2.9}, {"branch": 2, "at": "q = (1/5, 1/3, 0)", "equivalent_wavevectors": 4, "frequency_cm-1": 21, "speed_km_per_s": 2.5, "lifetime_ps": 11, "percent_of_heat": 2.4}, {"branch": 1, "at": "q = (0, 1/3, 1/7)", "equivalent_wavevectors": 4, "frequency_cm-1": 18, "speed_km_per_s": 2.1, "lifetime_ps": 11, "percent_of_heat": 2.1}, {"branch": 2, "at": "q = (0, 1/3, 0)", "equivalent_wavevectors": 2, "frequency_cm-1": 11, "speed_km_per_s": 2.0, "lifetime_ps": 28, "percent_of_heat": 2.0}, {"branch": 2, "at": "q = (0, 1/3, 1/7)", "equivalent_wavevectors": 4, "frequency_cm-1": 21, "speed_km_per_s": 2.2, "lifetime_ps": 9.3, "percent_of_heat": 2.0}], "heat_capacity_weighted_anharmonic_linewidth_percent_of_frequency": 6.2, "that_linewidth_without_four_phonon_scattering_percent": 2.3, "cubic_forces_at_classical_thermal_displacements_percent_of_harmonic": 22, "four_phonon_percent_of_heat_carrying_phonons_scattering": 44, "tunnelling_percent_of_conductivity": 44}, "structure": {"cell": {"a": 11.762, "b": 22.524, "c": 6.885}, "sites": [["Ge", "8a", 0, 0, 0], ["Ge", "16b", 0.1243, 0.1124, 0.2664], ["S", "16b", 0.0497, 0.4258, 0.3032], ["S", "16b", 0.0595, 0.3716, 0.8175], ["S", "16b", 0.0908, 0.2712, 0.4115]], "relaxed_in": "r²SCAN+rVV10", "starting_structure": "a calculated one from the Materials Project"}, "ground_state": {"method": "r²SCAN+rVV10", "program": "dft", "energy_above_hull_meV_per_atom": 6, "magnetic_order": "none"}, "notes_on_the_results": {"notes": ["The conductivity would be 62% higher without four-phonon scattering, and 3% higher in the relaxation-time approximation.", "Our own correction for the longest sound waves, which phono3py's mesh samples poorly, gives 8% of the conductivity.", "The grains' walls are taken to scatter every phonon. The conductivity in grains includes 0.26 W/(m K) of tunnelling, which was calculated again with the walls' scattering added to the modes' widths. The values by axis within one grain include tunnelling.", "Tunnelling isn't calculated again for the mean values without four-phonon scattering and with one isotope of each element, but is held at 0.26 W/(m K).", "By the fitted force constants, the lowest optical mode at Γ is 38 cm⁻¹, with 65% of its kinetic energy on S (33% on S3 and 20% on S1) and 35% on Ge (34% on Ge2); and the lowest mode of the waves that double the cell, at the zone-boundary point q = (0, 1, 0), is 15 cm⁻¹, with 52% of its kinetic energy on S (20% on S3 and 17% on S1) and 48% on Ge (30% on Ge2 and 17% on Ge1). Under 40 cm⁻¹ the fit can be off by tens of cm⁻¹, and can hide a weak instability. A mode can be low because its atoms are heavy, so these shares needn't show which atom is held most loosely.", "At 600 K its phonons are strongly damped. Heat then also shifts their frequencies, which is left out, and can change the value by a third or more.", "A separate calculation of its harmonic spectrum, by frozen waves, found no imaginary mode at its own wavevectors.", "The remaining notes are on the crystal's structure and ground state.", "The crystal's relaxation began in space group Pc with 36 atoms in the primitive cell, and ended within 0.03 Å of the higher symmetry of space group Fdd2.", "The crystal lies 6 meV per atom above another structure of this formula, a measured one (COD 1528803) in space group I-42d."]}, "run_times": {"this_property": ["Drawing of randomly displaced supercells: 2 s on 4 vCPUs (AMD EPYC).", "r²SCAN+rVV10 single point, 82 runs: from 5 s (54 atoms, 6 k-points) to 46 s (90 atoms, 6 k-points) on 16 vCPUs, summing to 31 min.", "r²SCAN DFPT permittivity and Born charges with their ground state (18 atoms, 32 k-points, further k-points of its own for the field's response): 21 s on 16 vCPUs (AMD EPYC).", "phono3py and FourPhonon, phonon Boltzmann transport with three-phonon scattering and randomly sampled four-phonon processes, after a fit of force constants to given forces (18 atoms, 420 three-phonon q-points): 5.2 min on 16 vCPUs (AMD EPYC).", "Together these used 9.7 vCPU-hours."]}}